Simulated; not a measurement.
{"material": "P-6m2 NbN(10-10) on C2/m Nb₆C₅(021)", "family": "joints between two conductors", "design": {"substrate": "Nb6C5", "film": "NbN P-6m2", "fit": 1}, "method": "One abrupt interface between two stoichiometric slabs in vacuum, at 0 K, with the film strained to the substrate. Indices are on the axes of each space group's standard setting. Each crystal was relaxed beforehand in r²SCAN+rVV10 in VASP. The learned potential PET-MAD ranked its faces and endings, and with D3 chose the arrangement, and but for magnetic metals and some other magnets set the film's thinning and inner displacements and each slab's far face, which DFT holds as they are. r²SCAN+rVV10 in our DFT code (PAW, 480 eV, dipole correction) relaxed up to 6 Å on each side of the interface, and the same atoms of each slab alone, for up to three pairs of endings. The values are those of the pair with the highest work of separation less the cost of its two cuts, which is the potential's less what the bare slabs gain in DFT.", "check_against_measurements": {"summary": "The works were compared with published values for 30 pairs. The 6 pairs of solid elements, whose values rest on estimated surface energies, were 0.27 J/m² off (root mean square), but the 24 of a metal on a carbide, nitride or boride, mostly measured as liquid drops and then raised by 28% (the median by which the solid metals' calculated surface energies exceed their liquids' measured surface tensions), were 1.3 J/m² too high on average, and their differences hardly beat predicting none (1.15 against 1.26 J/m²). The work functions of 41 faces, nearly all of elements, were 0.31 eV off, and 0.11 eV too low on average. Works between other compounds, and the distance, are unchecked. About a fifth of the library was added after this comparison: most of its magnets, ordered alloys and semimetals, every crystal of over 24 atoms, and those with Pr, Nd or a noble gas.", "properties": {"work of separation": {"bar": "missed, with an error in a change of 1.18 J/m², against a bar of 0.45 and 1.44 for predicting no change", "least_change_taken_as_resolved": "1.45 J/m²"}, "contact potential": {"bar": "missed, with an error in a change of 0.41 eV, against a bar of 0.30 and 0.82 for predicting no change", "least_change_taken_as_resolved": "0.45 eV"}}}, "warnings": ["Nothing tests how far the two crystals would react in time, or whether this interface could be grown. Other faces, endings or oxygen contents can give very different values."], "substrate": {"formula": "Nb6C5", "space_group": "C2/m", "lattice_lengths_A": [5.478, 9.474, 5.469], "face": "(021)", "cells_in_the_ending": 1, "outer_planes_before_relaxing": "NbC, NbC at 0.7 Å, Nb at 1.0 Å, C at 1.4 Å", "on_the_relaxed_bare_face": "each element's outermost atom lies at a depth of 0.0 Å for Nb and 0.1 Å for C", "bare_work_function_eV": 3.44}, "film": {"formula": "NbN", "space_group": "P-6m2", "lattice_lengths_A": [2.948, 2.948, 2.873], "face": "(10-10)", "cells_in_the_ending": 1, "outer_planes_before_relaxing": "N, Nb at 0.9 Å, N at 2.6 Å", "on_the_relaxed_bare_face": "each element's outermost atom lies at a depth of 0.0 Å for N and 0.6 Å for Nb", "note": "The lattice lengths are the unstrained crystal's, and the bare levels the strained film's.", "bare_work_function_eV": 5.47}, "fit": "9 cells of NbN(10-10) on 2 of Nb₆C₅(021), with [0001] along [11-2], in 76.7 Å² and 178 atoms; the film is strained by +4.5% and −3.7% in the plane and −0.4% along its normal", "values": {"work_of_separation_J_per_m2": 2.4, "shortest_distance_across_A": 2.0, "contact_potential_eV": 2.03}, "standard_errors": {}, "definitions": {"work_of_separation_J_per_m2": "The energy to part the interface into two relaxed slabs, with the film still strained.", "shortest_distance_across_A": "The shortest distance between an atom of the substrate and one of the film.", "contact_potential_eV": "The film's work function less the substrate's, on the bare faces that join."}, "search": ["the learned potential PET-MAD, with D3's dispersion, relaxed 30 placings of 3 pairs of endings, and has a work of separation of 2.53 J/m² for this one", "Nb₆C₅ ends, before relaxing and in one cell of its face, in NbC, NbC at 0.7 Å, Nb at 1.0 Å, C at 1.4 Å", "NbN ends, before relaxing and in one cell of its face, in N, Nb at 0.9 Å, N at 2.6 Å"], "other_endings": ["in the same DFT with Nb₆C₅ ending in NbC, Nb at 0.5 Å, C at 0.8 Å, NbC at 1.3 Å, which ranks 0.20 J/m² behind: contact potential +2.04 eV and work of separation 2.45 J/m², with a bare work function of 3.43 eV for Nb₆C₅ and N–Nb nearest across (its joined cell's furthest atom, of N, moved 0.31 Å)", "in the same DFT with Nb₆C₅ ending in NbC, NbC at 1.0 Å, NbC at 1.6 Å, Nb at 2.0 Å, which ranks 0.30 J/m² behind: contact potential +1.53 eV and work of separation 2.37 J/m², with a bare work function of 3.93 eV for Nb₆C₅ and N–C nearest across (its joined cell's furthest atom, of C, moved 0.52 Å)"], "bonding": "shortest distance across 2.00 Å (N–Nb, the film's atom first); contacts within 1.17 times their covalent radii and 0.7 Å of both atoms' shortest: N–Nb 10.4 per nm² at 2.00–2.51 Å, Nb–C 1.3 per nm² at 2.64 Å, Nb–Nb 2.6 per nm² at 2.82–3.09 Å", "structure": {"cell_A": [[4.581, 6.997, 0.0], [-6.375, 6.997, 0.0], [0.0, 0.0, 40.32]], "symbols": "Nb C Nb C Nb C Nb C Nb C Nb Nb C Nb C Nb C Nb C Nb C Nb Nb C Nb C Nb C Nb C Nb C Nb Nb C Nb C Nb C Nb C Nb C Nb Nb C Nb C Nb C Nb C Nb C Nb Nb C Nb C Nb C Nb C Nb C Nb Nb C Nb C Nb C Nb C Nb C Nb Nb C Nb C Nb C Nb C Nb C Nb Nb N Nb N Nb N Nb N Nb N Nb N Nb N Nb N Nb N Nb N Nb N Nb N Nb N Nb N Nb N Nb N Nb N Nb N Nb N Nb N Nb N Nb N Nb N Nb N Nb N Nb N Nb N Nb N Nb N Nb N Nb N Nb N Nb N Nb N Nb N Nb N Nb N Nb N Nb N Nb N Nb N Nb N Nb N Nb N Nb N", "substrate_atoms": 88, "positions_from_the_learned_potential_A": [[0.2, 5.59, 7.38], [1.03, 3.77, 7.57], [-4.52, 8.8, 7.97], [1.82, 6.65, 7.98], [2.76, 4.66, 8.5], [-2.75, 9.62, 8.61], [-1.95, 7.56, 9.01], [-1.78, 12.58, 9.19], [-0.14, 3.51, 9.47], [0.89, 1.56, 9.8], [0.86, 6.59, 10.12], [-3.6, 9.46, 10.78], [-2.74, 7.49, 10.96], [-2.64, 12.5, 11.29], [-1.81, 10.45, 11.55], [0.04, 1.48, 11.76], [-0.01, 6.41, 12.15], [0.86, 4.35, 12.51], [-4.56, 9.37, 12.73], [-3.75, 7.31, 12.96], [2.74, 5.34, 13.3], [-2.77, 10.4, 13.54], [-1.76, 13.22, 14.23], [-0.0, 4.28, 14.46], [1.01, 2.31, 14.8], [-4.56, 7.25, 15.03], [1.87, 5.27, 15.27], [-3.62, 10.2, 15.61], [-2.77, 8.13, 16.0], [3.66, 6.15, 16.21], [-1.91, 11.1, 16.45], [-0.02, 2.12, 16.8], [-5.51, 7.18, 16.99], [1.87, 2.97, 17.64], [-3.66, 8.03, 17.97], [2.91, 6.13, 18.28], [-2.72, 11.05, 18.53], [-1.75, 9.07, 18.74], [4.57, 7.0, 19.21], [-0.3, 5.01, 20.08], [0.76, 2.94, 19.67], [-4.64, 7.82, 19.9], [1.56, 5.78, 19.8], [2.4, 3.91, 20.26], [-0.7, 12.59, 7.38], [0.14, 10.77, 7.57], [0.96, 8.8, 7.97], [-3.65, 6.65, 7.98], [-2.72, 4.66, 8.5], [-1.85, 2.63, 8.61], [3.52, 7.56, 9.01], [-0.88, 5.59, 9.19], [-1.04, 10.5, 9.47], [-0.01, 8.56, 9.8], [-4.62, 6.59, 10.12], [1.87, 9.46, 10.78], [2.74, 7.49, 10.96], [-1.74, 5.5, 11.29], [-0.91, 3.46, 11.55], [-0.86, 8.47, 11.76], [-5.49, 6.41, 12.15], [-0.03, 11.35, 12.51], [0.92, 9.37, 12.73], [1.73, 7.31, 12.96], [-2.74, 5.34, 13.3], [-1.88, 3.4, 13.54], [-0.86, 6.22, 14.23], [-0.9, 11.28, 14.46], [0.11, 9.31, 14.8], [0.92, 7.25, 15.03], [-3.6, 5.27, 15.27], [-2.72, 3.21, 15.62], [2.7, 8.13, 15.99], [-1.81, 6.15, 16.24], [-1.02, 4.11, 16.47], [-0.9, 9.13, 16.82], [-0.02, 7.19, 17.04], [0.98, 9.98, 17.65], [1.81, 8.06, 18.0], [-2.59, 6.13, 18.33], [-1.79, 4.07, 18.55], [-0.85, 2.05, 18.73], [-0.93, 7.01, 19.22], [-1.17, 11.98, 19.89], [-0.11, 10.01, 19.67], [0.82, 7.78, 20.01], [-3.81, 5.81, 20.14], [-3.01, 3.95, 20.31], [-1.21, 4.11, 32.94], [-1.77, 6.05, 32.13], [-2.53, 4.89, 30.43], [-3.08, 6.83, 29.58], [-1.21, 4.11, 27.88], [-1.76, 6.05, 27.04], [-2.53, 4.89, 25.33], [-3.07, 6.83, 24.42], [-3.85, 5.7, 22.64], [-1.61, 5.96, 21.99], [1.42, 2.56, 32.94], [0.87, 4.5, 32.13], [0.1, 3.33, 30.43], [-0.45, 5.28, 29.58], [1.42, 2.55, 27.88], [0.87, 4.5, 27.04], [0.11, 3.33, 25.36], [-0.44, 5.27, 24.52], [-1.17, 4.07, 22.84], [0.88, 4.49, 22.0], [-2.32, 8.0, 32.94], [-2.87, 9.94, 32.13], [-3.64, 8.77, 30.43], [2.18, 3.72, 29.58], [-2.32, 8.0, 27.88], [-2.87, 9.94, 27.04], [-3.62, 8.76, 25.31], [2.19, 3.73, 24.51], [1.41, 2.56, 22.81], [-2.95, 10.0, 22.0], [0.32, 6.44, 32.94], [-0.24, 8.38, 32.13], [-1.0, 7.22, 30.43], [-1.56, 9.16, 29.58], [0.31, 6.44, 27.88], [-0.24, 8.39, 27.04], [-1.01, 7.22, 25.31], [-1.56, 9.16, 24.43], [-2.29, 7.98, 22.66], [-0.15, 8.34, 22.02], [2.95, 4.89, 32.94], [2.4, 6.83, 32.13], [1.63, 5.66, 30.43], [1.08, 7.61, 29.58], [2.95, 4.89, 27.88], [2.4, 6.83, 27.04], [1.64, 5.67, 25.35], [1.08, 7.61, 24.53], [0.32, 6.44, 22.79], [2.33, 6.89, 22.06], [-0.79, 10.33, 32.94], [-1.35, 12.27, 32.13], [-2.11, 11.11, 30.43], [3.71, 6.05, 29.58], [-0.79, 10.33, 27.88], [-1.34, 12.27, 27.04], [-2.1, 11.1, 25.32], [3.73, 6.07, 24.5], [2.94, 4.92, 22.83], [-1.39, 12.26, 21.96], [1.84, 8.78, 32.94], [-3.29, 3.72, 32.13], [0.52, 9.55, 30.43], [-0.03, 11.5, 29.58], [1.84, 8.77, 27.88], [-3.29, 3.72, 27.04], [0.51, 9.56, 25.34], [-0.05, 11.5, 24.46], [-0.78, 10.32, 22.74], [-3.25, 3.7, 22.29], [-0.1, 0.22, 32.94], [-0.66, 2.16, 32.13], [3.16, 8.0, 30.43], [-1.98, 2.94, 29.58], [-0.11, 0.22, 27.88], [-0.66, 2.17, 27.04], [3.17, 7.99, 25.35], [-1.97, 2.94, 24.57], [1.86, 8.76, 22.85], [-0.68, 2.15, 22.16], [-3.84, 5.67, 32.94], [-4.4, 7.61, 32.13], [-5.16, 6.44, 30.43], [0.66, 1.39, 29.58], [-3.85, 5.66, 27.88], [-4.4, 7.61, 27.04], [-5.15, 6.44, 25.31], [0.66, 1.38, 24.51], [-0.14, 0.26, 22.74], [-4.45, 7.69, 22.03]], "relaxed_positions_A": [[0.2, 5.59, 7.38], [1.03, 3.77, 7.57], [-4.52, 8.8, 7.97], [1.82, 6.65, 7.98], [2.76, 4.66, 8.5], [-2.75, 9.62, 8.61], [-1.95, 7.56, 9.01], [-1.78, 12.58, 9.19], [-0.14, 3.51, 9.47], [0.89, 1.56, 9.8], [0.86, 6.59, 10.12], [-3.6, 9.46, 10.78], [-2.74, 7.49, 10.96], [-2.64, 12.5, 11.29], [-1.81, 10.45, 11.55], [0.04, 1.48, 11.76], [-0.01, 6.41, 12.15], [0.86, 4.35, 12.51], [-4.56, 9.37, 12.73], [-3.75, 7.31, 12.96], [2.74, 5.34, 13.3], [-2.77, 10.4, 13.54], [-1.76, 13.22, 14.23], [0.0, 4.28, 14.46], [1.01, 2.31, 14.8], [-4.56, 7.25, 15.03], [1.88, 5.27, 15.26], [-3.63, 10.22, 15.61], [-2.78, 8.14, 16.01], [3.65, 6.17, 16.21], [-1.93, 11.12, 16.47], [-0.02, 2.15, 16.81], [-5.53, 7.19, 16.99], [1.87, 2.99, 17.66], [-3.67, 8.05, 17.96], [2.87, 6.15, 18.33], [-2.72, 11.08, 18.54], [-1.76, 9.11, 18.73], [4.57, 7.01, 19.2], [-0.26, 4.97, 20.02], [0.81, 2.94, 19.66], [-4.65, 7.83, 19.92], [1.61, 5.85, 19.99], [2.43, 3.91, 20.31], [-0.7, 12.59, 7.38], [0.14, 10.77, 7.57], [0.96, 8.8, 7.97], [-3.65, 6.65, 7.98], [-2.72, 4.66, 8.5], [-1.85, 2.63, 8.61], [3.52, 7.56, 9.01], [-0.88, 5.59, 9.19], [-1.04, 10.5, 9.47], [-0.01, 8.56, 9.8], [-4.62, 6.59, 10.12], [1.87, 9.46, 10.78], [2.74, 7.49, 10.96], [-1.74, 5.5, 11.29], [-0.91, 3.46, 11.55], [-0.86, 8.47, 11.76], [-5.49, 6.41, 12.15], [-0.03, 11.35, 12.51], [0.92, 9.37, 12.73], [1.73, 7.31, 12.96], [-2.74, 5.34, 13.3], [-1.88, 3.4, 13.54], [-0.86, 6.22, 14.23], [-0.9, 11.28, 14.46], [0.11, 9.31, 14.8], [0.92, 7.25, 15.03], [-3.6, 5.27, 15.26], [-2.74, 3.21, 15.62], [2.69, 8.14, 16.01], [-1.81, 6.17, 16.2], [-1.02, 4.1, 16.46], [-0.92, 9.15, 16.8], [-0.05, 7.21, 16.99], [0.96, 10.01, 17.65], [1.8, 8.07, 17.96], [-2.59, 6.13, 18.28], [-1.79, 4.07, 18.51], [-0.86, 2.08, 18.77], [-0.92, 7.0, 19.14], [-1.11, 11.97, 19.93], [-0.09, 10.02, 19.69], [0.75, 7.85, 19.93], [-3.79, 5.81, 20.09], [-2.95, 3.97, 20.32], [-1.04, 4.0, 32.95], [-1.59, 5.94, 32.15], [-2.36, 4.77, 30.45], [-2.91, 6.72, 29.6], [-1.04, 4.0, 27.89], [-1.59, 5.94, 27.05], [-2.37, 4.78, 25.34], [-2.9, 6.72, 24.43], [-3.68, 5.59, 22.72], [-1.48, 5.86, 21.98], [1.6, 2.44, 32.95], [1.04, 4.38, 32.15], [0.28, 3.22, 30.45], [-0.28, 5.16, 29.6], [1.59, 2.44, 27.89], [1.04, 4.38, 27.05], [0.28, 3.22, 25.37], [-0.28, 5.17, 24.52], [-1.02, 3.96, 22.84], [1.03, 4.36, 22.09], [-2.15, 7.89, 32.95], [-2.7, 9.82, 32.15], [-3.46, 8.66, 30.45], [2.36, 3.61, 29.6], [-2.15, 7.88, 27.89], [-2.7, 9.83, 27.05], [-3.45, 8.65, 25.34], [2.36, 3.6, 24.54], [1.56, 2.44, 22.85], [-2.8, 9.9, 22.04], [0.49, 6.33, 32.95], [-0.07, 8.27, 32.15], [-0.83, 7.1, 30.45], [-1.38, 9.05, 29.6], [0.49, 6.33, 27.89], [-0.06, 8.27, 27.05], [-0.84, 7.11, 25.33], [-1.39, 9.05, 24.44], [-2.15, 7.89, 22.68], [0.02, 8.22, 22.03], [3.12, 4.78, 32.95], [2.57, 6.72, 32.15], [1.8, 5.55, 30.45], [1.25, 7.49, 29.6], [3.12, 4.77, 27.89], [2.57, 6.72, 27.05], [1.8, 5.55, 25.37], [1.24, 7.5, 24.53], [0.51, 6.32, 22.8], [2.59, 6.74, 22.25], [-0.62, 10.22, 32.95], [-1.17, 12.16, 32.15], [-1.94, 10.99, 30.45], [3.88, 5.94, 29.6], [-0.62, 10.22, 27.89], [-1.17, 12.16, 27.05], [-1.92, 10.98, 25.35], [3.91, 5.94, 24.55], [3.11, 4.81, 22.89], [-1.23, 12.14, 22.02], [2.02, 8.66, 32.95], [-3.12, 3.61, 32.15], [0.7, 9.44, 30.45], [0.14, 11.38, 29.6], [2.01, 8.66, 27.89], [-3.12, 3.61, 27.05], [0.68, 9.45, 25.35], [0.13, 11.39, 24.47], [-0.62, 10.2, 22.74], [-3.1, 3.59, 22.27], [0.07, 0.11, 32.95], [-0.49, 2.05, 32.15], [3.33, 7.88, 30.45], [-1.8, 2.83, 29.6], [0.07, 0.11, 27.89], [-0.48, 2.05, 27.05], [3.34, 7.88, 25.37], [-1.81, 2.83, 24.56], [2.06, 8.62, 22.84], [-0.48, 2.02, 22.24], [-3.67, 5.55, 32.95], [-4.23, 7.49, 32.15], [-4.99, 6.33, 30.45], [0.83, 1.27, 29.6], [-3.68, 5.55, 27.89], [-4.22, 7.49, 27.05], [-4.98, 6.32, 25.34], [0.85, 1.26, 24.54], [0.03, 0.13, 22.8], [-4.26, 7.57, 22.05]], "largest_force_eV_per_A": 0.068}, "run_times": ["structure search with the learned potential PET-MAD and D3 (178 atoms): 363 s on 16 vCPUs (AMD EPYC).", "r²SCAN+rVV10 relaxation of a slab in our DFT code, 7 runs (88 to 178 atoms): 56 to 821 s each on 16 vCPUs (AMD EPYC).", "r²SCAN+rVV10 single point of a slab in our DFT code, 7 runs (88 to 178 atoms): 50 to 812 s each on 16 vCPUs (AMD EPYC, Intel Xeon)."]}